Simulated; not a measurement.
{"formula": "Zn3BeSe4", "space_group": "I-42m", "property": "point defect", "of": {"defect": "interstitial H"}, "method": {"name": "HSE06 supercell at one k-point, with the atoms held where r²SCAN left them after a search in PBEsol, and corrected for its size", "program": "VASP 6.6.1, with our DFT code for the band gap and the permittivities, and pydefect 0.10.1 for the correction", "known_error": "Hydrogen's levels were 0.09 eV from measured ones on average in eight semiconductors."}, "notes": ["Charges from +1 to −1 were calculated, in a supercell of 48 atoms whose images lie 10.4 Å apart. There, at one mean-value k-point, away from Γ, VASP relaxed ten defect structures with PBEsol, and then, with r²SCAN, the best at each charge that the defect held. A relaxation stops, often at its first step in the second functional, once it is predicted to gain under 4 meV more in the first or 8 meV in the second, and that gain is counted. One that runs out of steps may have up to 50 meV left. The size correction (after Kumagai and Oba) uses a static permittivity of 9.0 to 9.1 by axis.", "Only its likeliest places were calculated, so a lower one may have been missed. Only the nearest neighbours are listed, so longer bonds may be left out.", "The remaining notes are on the crystal's structure and ground state.", "The gap in r²SCAN is typically 20 to 30% too narrow, by our tests."], "caution": "Some of these results are doubtful; see the notes after them.", "structure": {"cell": {"a": 5.542, "c": 11.049}, "sites": [["Zn", "2a", 0, 0, 0], ["Zn", "4d", 0, 0.5, 0.25], ["Be", "2b", 0, 0, 0.5], ["Se", "8i", 0.2342, 0.2342, 0.3815]], "relaxed_in": "r²SCAN", "starting_structure": "a calculated one from the Alexandria database"}, "values": {"host_band_gap_eV": 2.98, "stable_charges": [1, -1], "transition_levels": [{"charges": "+1/-1", "above_valence_band_eV": 1.59, "below_conduction_band_eV": 1.39}]}, "ground_state": {"method": "r²SCAN", "program": "our DFT code", "energy_above_hull_meV_per_atom": 10, "magnetic_order": "none"}, "notes_on_the_results": {"notes": ["VASP then ran HSE06 on four of the defect's structures and on the perfect cell, with the atoms held. Those are the states that were stable in r²SCAN or might become so, and the hybrid hasn't tested any other charge. The valence-band top is the perfect cell's highest level, moved by r²SCAN's step from its k-point to the true top, and the gap of 3.0 eV is HSE06's by our DFT code.", "As the Fermi level rises through the gap, the defect's charge goes from +1 to −1. (+1/−1) lies 1.59 eV above the valence-band top and 1.39 eV below the conduction-band bottom. It takes more than one electron at once (negative U), and there the charge 0 lies 0.63 eV higher.", "Counting from the valence-band top, the study from r²SCAN's energies, in the same gap, has (+1/−1) at 1.51 eV.", "At a charge of +1, it has 1 Se at 1.49 Å. At a charge of −1, it has 1 Be at 1.40 Å and 1 Zn at 1.95 Å, and one Be atom has moved 1.1 Å towards it.", "HSE06 often makes so wide a gap too narrow, by a few tenths of an eV or, in the widest, by over 2 eV, so levels may lie further from one edge or both than is given, and one just inside the true gap may be missed."]}, "run_times": {"this_property": ["Our DFT code, r²SCAN single point (8 atoms, 75 k-points): 7 s on 4 vCPUs (AMD EPYC).", "Our DFT code, HSE06 single point (8 atoms, 75 k-points): 23 s on 16 vCPUs (AMD EPYC).", "Our DFT code, r²SCAN single point with band energies (8 atoms, 147 k-points, bands at 4 k-points): 8 s on 4 vCPUs (AMD EPYC).", "Our DFT code, r²SCAN DFPT Γ-point phonons, permittivity and Born charges with their ground state (8 atoms, 5×5×5 k-mesh, further k-points of its own for the field's response): 26 s on 16 vCPUs (AMD EPYC).", "pydefect, finite-size charge corrections, 19 runs: 2 to 3 s each on 4 vCPUs (AMD EPYC), summing to 42 s.", "Its runs, timed or not, include those on the perfect crystal, and the semilocal search for the defect's structures."]}}